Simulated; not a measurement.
{"formula": "BaTi4O9", "space_group": "Pmmn", "property": "the electronic and static permittivities, Born charges and optical vibrations at Γ", "method": {"name": "the dielectric response, starting from the crystal as relaxed in PBE+D3", "program": "our DFT code", "run_in": "PBE+D3", "as_run": ["Our DFT code calculated the response to a field and the vibrations at Γ by perturbation theory in PBE+D3, for the relaxed crystal."], "by_quantity": ["birefringence: PBE+D3, of the electrons alone, at long wavelengths; in size", "refractive index: PBE+D3, of the electrons alone, at long wavelengths"], "in_general": "Perturbation theory gives the electronic permittivity and, except in most magnets, the Born charges. Where it can't take the ground state's functional, another stands in. Harmonic vibrations give the ions' part. Against measurements, r²SCAN's electronic permittivity was typically 5% off (HSE06's 2%), at worst 31% high or 66% low, and the top frequency 3%. Across 120 crystals, r²SCAN's static permittivity was typically 4% off below 20, and 21% above. Our DFT code gives the electrons' response and force constants. A repeat uses VASP. Our own scripts take slopes where runs give only forces or Berry phases, impose symmetry and sum rules, find the modes, and apply Gonze and Lee's formulas."}, "notes": ["Our DFT code calculated the response to a field and the vibrations at Γ by perturbation theory in PBE+D3, for the relaxed crystal."], "values": {"electronic_permittivity": 5.69, "static_permittivity": 55.4, "refractive_index": 2.385, "birefringence": 0.073, "lowest_optical_vibration_at_Γ_in_cm⁻¹": 45, "highest_vibration_at_Γ_without_the_longitudinal_shift_in_cm⁻¹": 865, "highest_vibration_at_Γ_with_the_longitudinal_shift_in_cm⁻¹": 931}, "structure": {"origin_choice": 2, "cell": {"a": 3.79, "b": 14.574, "c": 6.332}, "sites": [["Ba", "2a", 0.25, 0.25, 0.2138], ["Ti", "4e", 0.25, 0.5381, 0.6956], ["Ti", "4e", 0.25, 0.6285, 0.2489], ["O", "2b", 0.25, 0.75, 0.159], ["O", "4e", 0.25, 0.0108, 0.3483], ["O", "4e", 0.25, 0.0999, 0.7584], ["O", "4e", 0.25, 0.595, 0.9394], ["O", "4e", 0.25, 0.6521, 0.5448]], "relaxed_in": "PBE+D3", "starting_structure": "a calculated one from the Materials Project"}, "notes_on_the_results": {"notes": ["Electronic permittivity ε∞, with the ions held: 5.79 along a, 5.46 along b and 5.81 along c, with a mean of 5.69. Well below the gap and above the vibrations, the mean gives a refractive index of 2.385, and the birefringence is 0.073.", "Born charges in e, as means over directions, with their range over an element's sites: Ba +2.96, Ti +5.04 to +6.45, O −3.22 to −2.70.", "Static permittivity, with the ions free and the cell held: 71.5 along a, 44.4 along b and 50.2 along c, with a mean of 55.4. Of the 49.7 that the ions add to the mean, 8.33 comes from the vibration at 121 cm⁻¹ (kinetic energy 69% Ti and 31% O), 6.60 from that at 63 cm⁻¹ (68% Ba, 19% O and 13% Ti) and 5.64 from that at 56 cm⁻¹ (70% Ba, 16% O and 13% Ti). The lowest vibration that adds 0.1 or more is at 51 cm⁻¹ (41% O, 38% Ti and 21% Ba), and adds 3.73. The polar vibrations' mean frequency, weighted by what each adds and taken over inverse squares, is 88 cm⁻¹.", "Optical vibrations at Γ, without the longitudinal shift, run from 45 to 865 cm⁻¹, and number 81. The lowest one's kinetic energy is 92% Ba, and the highest one's 89% O and 11% Ti. With the field that a long polar wave brings, the highest frequency in any direction is 931 cm⁻¹, and that vibration's kinetic energy is 80% O and 19% Ti."]}, "run_times": {"this_calculation": ["Our DFT code, PBE+D3 DFPT Γ-point phonons, permittivity and Born charges with their ground state (28 atoms, 24 k-points, 288-point k-mesh for the field's response in a reduced basis): 7.1 min on 16 vCPUs (AMD EPYC)."]}}